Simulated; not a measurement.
{"formula": "Zr3O", "space_group": "P6_322", "property": "shifts of the vibrations at Γ with pressure", "method": {"name": "harmonic modes at Γ, from force constants by perturbation theory in r²SCAN, in cells with 2% less and more volume, with the shape and atoms relaxed", "program": "The DFT code, with our own scripts for the modes and their slopes", "known_error": "In our only test on a metal, Sb, the slope was nearly twice the measured one, while in 14 insulators without moments, half of 62 measured slopes, all under 10 cm⁻¹ per GPa, were met within 0.4."}, "notes": ["A Grüneisen parameter is −d ln ν/d ln V, and a slope is that times the frequency over the bulk modulus, both at zero pressure and 0 K.", "In our tests, two codes' Grüneisen parameters differed by up to 0.15 for lines above 170 cm⁻¹, and mostly by up to 0.4 for those from 90 to 150, and none under 90 was compared. For a line near 90 cm⁻¹ that pressure softens fast, they were −5.9 and −4.4.", "In our tests on 20 non-magnetic metals in r²SCAN, 1.5 times the k-points along each axis changed the highest line's Grüneisen parameter by 3% or less in 18, and by 10 and 14% in the other two.", "The k-points can move a metal's low modes far: in our tests a denser mesh raised one by half in one metal, and made a large imaginary one real in another.", "The remaining notes are on the crystal's structure and ground state.", "A real form can lie above another if it is made at high pressure or temperature. DFT can also misrank two forms, as r²SCAN puts rutile above anatase, and hcp Co above bcc."], "caution": "Some of these results are doubtful; see the notes after them.", "structure": {"cell": {"a": 5.65, "c": 5.197}, "sites": [["Zr", "6g", 0.3399, 0, 0], ["O", "2c", "1/3", "2/3", 0.25]], "relaxed_in": "r²SCAN", "starting_structure": "a calculated one from the Materials Project"}, "values": {"highest_mode_slope_cm-1_per_GPa": 5.9, "highest_mode_gruneisen_parameter": 1.96, "least_gruneisen_parameter_of_modes_from_50_cm-1": 0.75, "modes": [{"frequency_cm-1": 102, "symmetry": "E2", "allowed_in": "Raman", "gruneisen_parameter": 0.8, "slope_cm-1_per_GPa": 0.6, "kinetic_energy_and_motion": "Zr 100%"}, {"frequency_cm-1": 150, "symmetry": "E1", "allowed_in": "Raman and infrared", "gruneisen_parameter": 1.3, "slope_cm-1_per_GPa": 1.3, "kinetic_energy_and_motion": "Zr 98%"}, {"frequency_cm-1": 165, "symmetry": "E2", "allowed_in": "Raman", "gruneisen_parameter": 1.4, "slope_cm-1_per_GPa": 1.6, "kinetic_energy_and_motion": "Zr 100%"}, {"frequency_cm-1": 177, "symmetry": "B1", "allowed_in": "neither Raman nor infrared", "gruneisen_parameter": 1.3, "slope_cm-1_per_GPa": 1.6, "kinetic_energy_and_motion": "Zr 99%"}, {"frequency_cm-1": 180, "symmetry": "B2", "allowed_in": "neither Raman nor infrared", "gruneisen_parameter": 2.08, "slope_cm-1_per_GPa": 2.6, "kinetic_energy_and_motion": "Zr 100%"}, {"frequency_cm-1": 183, "symmetry": "E1", "allowed_in": "Raman and infrared", "gruneisen_parameter": 1.5, "slope_cm-1_per_GPa": 1.9, "kinetic_energy_and_motion": "Zr 97%"}, {"frequency_cm-1": 185, "symmetry": "E2", "allowed_in": "Raman", "gruneisen_parameter": 1.89, "slope_cm-1_per_GPa": 2.5, "kinetic_energy_and_motion": "Zr 98%"}, {"frequency_cm-1": 209, "symmetry": "A2", "allowed_in": "infrared", "gruneisen_parameter": 0.75, "slope_cm-1_per_GPa": 1.1, "kinetic_energy_and_motion": "Zr 97%"}, {"frequency_cm-1": 216, "symmetry": "A1", "allowed_in": "Raman", "gruneisen_parameter": 1.72, "slope_cm-1_per_GPa": 2.6, "kinetic_energy_and_motion": "Zr 100%"}, {"frequency_cm-1": 268, "symmetry": "B2", "allowed_in": "neither Raman nor infrared", "gruneisen_parameter": 1.41, "slope_cm-1_per_GPa": 2.7, "kinetic_energy_and_motion": "Zr 100%"}, {"frequency_cm-1": 394, "symmetry": "E1", "allowed_in": "Raman and infrared", "gruneisen_parameter": 2.26, "slope_cm-1_per_GPa": 6.3, "kinetic_energy_and_motion": "O 89%; stretches Zr–O"}, {"frequency_cm-1": 422, "symmetry": "B1", "allowed_in": "neither Raman nor infrared", "gruneisen_parameter": 1.8, "slope_cm-1_per_GPa": 5.4, "kinetic_energy_and_motion": "O 99%; stretches Zr–O"}, {"frequency_cm-1": 423, "symmetry": "A2", "allowed_in": "infrared", "gruneisen_parameter": 1.86, "slope_cm-1_per_GPa": 5.6, "kinetic_energy_and_motion": "O 91%; stretches Zr–O"}, {"frequency_cm-1": 424, "symmetry": "E2", "allowed_in": "Raman", "gruneisen_parameter": 1.96, "slope_cm-1_per_GPa": 5.9, "kinetic_energy_and_motion": "O 98%; stretches Zr–O"}], "bulk_modulus_GPa": 141, "percent_change_of_axes_for_1_percent_of_volume": {"a": 0.34, "c": 0.33}}, "ground_state": {"method": "r²SCAN", "program": "dft", "energy_above_hull_meV_per_atom": 7, "magnetic_order": "none"}, "notes_on_the_results": {"notes": ["If it's really a metal, free electrons largely hide the infrared lines.", "A separate calculation of its harmonic spectrum, by frozen waves, found no imaginary mode at its own wavevectors.", "The remaining notes are on the crystal's structure and ground state.", "The crystal lies 7 meV per atom above another structure of this formula, a measured one (COD 1535864) in space group R-3c."]}, "run_times": {"this_property": ["r²SCAN relaxation in a fixed cell, 5 runs (8 atoms, 810 k-points): from 8 s to 11 s (both of those: 2 steps) on 16 vCPUs (AMD EPYC), summing to 47 s.", "r²SCAN DFPT Γ-point phonons with their ground state, 3 runs (8 atoms, 810 k-points): 6.6 to 7.1 min each on 16 vCPUs (AMD EPYC), summing to 20 min.", "Together these used 5.7 vCPU-hours."]}}